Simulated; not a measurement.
{"formula": "Ti2VRu3", "space_group": "P4/mmm", "property": "Mössbauer parameters", "of": {"nucleus": "99Ru"}, "method": {"name": "r²SCAN", "program": "dft", "known_error": "In our tests its isomer shifts missed 11 measured ones by 0.06 mm/s on average, of a range of 1.9."}, "notes": ["The parameters are for atoms at rest. Velocities are for the γ ray of 89.4 keV. The coupling is eQVzz, for the excited level's tabulated quadrupole moment Q of +231 mb (Stone, IAEA, INDC(NDS)-0833, 2021). A site's number counts its element's sites in the structure's order.", "The hyperfine field rests on the calculated magnetic order, leaves out its orbital and dipolar parts, which can be as large, and isn't given as a value. In our tests on two oxides, with parallel spins, it was 0.9 and 2.9 times the measured one.", "The isomer shift is against Ru metal, from the density at the nucleus by a straight line that is fitted to the measured shifts of 11 sites. Four of those are complex ions, which we calculated in salts of our own choice. We haven't compared this nucleus's calculated couplings with measured ones.", "The gradients are those of the magnetic state, whose order, uneven filling of the orbitals or slight distortion can give a site a gradient or an asymmetry that the structure's symmetry forbids."], "caution": "The crystal's structure or ground state is in some doubt; see the notes after the results.", "values": {"sites": {"Ru1": {"isomer_shift_mm_per_s": 0.04, "quadrupole_coupling_mm_per_s": 0.15, "Vzz_1e21_V_per_m2": 1.99, "asymmetry": 0.17, "Vzz_axis": "along c", "contact_hyperfine_field_T": null}, "Ru2": {"isomer_shift_mm_per_s": 0.04, "quadrupole_coupling_mm_per_s": -0.13, "Vzz_1e21_V_per_m2": -1.62, "asymmetry": 0.24, "Vzz_axis": "along c", "contact_hyperfine_field_T": null}}, "mean_isomer_shift_mm_per_s": 0.04}, "structure": {"cell": {"a": 3.047, "c": 9.094}, "sites": [["Ti", "2g", 0, 0, 0.3309], ["V", "1a", 0, 0, 0], ["Ru", "1d", 0.5, 0.5, 0.5], ["Ru", "2h", 0.5, 0.5, 0.1634]], "relaxed_in": "r²SCAN", "starting_structure": "a calculated one from the Alexandria database"}, "ground_state": {"method": "r²SCAN", "program": "dft", "energy_above_hull_meV_per_atom": 20, "magnetic_order": "antiferromagnetic"}, "notes_on_the_results": {"notes": ["At Ru1, a coarser mesh of k-points changes the quadrupole coupling by 0.01 mm/s.", "At Ru1 the calculation gives a contact hyperfine field of zero.", "At Ru2, a coarser mesh of k-points changes the quadrupole coupling by 0.01 mm/s.", "At Ru2 the calculation gives a contact hyperfine field of zero.", "By Löwdin's projections, Ru1's d orbitals hold 7.42 electrons, and dxy + dx²−y² − (dxz + dyz)/2 − dz² is +0.02, with z along the axis of Vzz; Ru2's d orbitals hold 7.40 electrons, and dxy + dx²−y² − (dxz + dyz)/2 − dz² is −0.01, with z along the axis of Vzz. These counts move charge from anions to cations, so they compare only between sites with like neighbours, and to about 0.03 electron. A positive imbalance makes Vzz more positive, but uneven p orbitals, which aren't counted, often outweigh it.", "The remaining notes are on the crystal's structure and ground state.", "DFT often gives a metal weak moments that the real one lacks, so this one's may not be real."]}, "run_times": {"this_property": ["r²SCAN single point with electric field gradients, 2 runs (12 atoms, spin-polarised): 1.7 min (528 k-points) and 2.0 min (1,188 k-points) on 16 vCPUs (AMD EPYC).", "r²SCAN single point (12 atoms, 512 k-points, spin-polarised): 61 s on 16 vCPUs (AMD EPYC).", "Together these used 76 vCPU-minutes."]}}